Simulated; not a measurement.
{"formula": "BaMg(SO4)2", "space_group": "R-3", "property": "band gap", "method": {"name": "HSE06, without phonons or spin–orbit coupling, but for the values that name the coupling", "program": "dft"}, "notes": ["Coordinates of k are in the reciprocal axes of the conventional cell."], "structure": {"cell": {"a": 4.903, "c": 21.958}, "sites": [["Ba", "3a", 0, 0, 0], ["Mg", "3b", 0, 0, 0.5], ["S", "6c", 0, 0, 0.2431], ["O", "6c", 0, 0, 0.3109], ["O", "18f", 0.0249, 0.2986, 0.2227]], "relaxed_in": "r²SCAN", "starting_structure": "a calculated one from the Alexandria database"}, "values": {"band_gap_eV": 8.16, "gap_type": "indirect", "valence_top_at": "zone-boundary point k = (0, 0, 1.5)", "conduction_bottom_at": "Γ", "least_direct_gap_eV": 8.23, "least_direct_gap_at": "Γ", "band_gap_with_spin_orbit_eV": 8.15}, "ground_state": {"method": "r²SCAN", "program": "dft", "energy_above_hull_meV_per_atom": 5, "band_gap_eV": 7.01, "magnetic_order": "none"}, "notes_on_the_results": {"notes": ["The gap with spin–orbit coupling is HSE06's, less the 0.01 eV that the coupling takes from the gap in r²SCAN on this structure."], "on_the_method": {"known_error": "In our tests on 19 crystals other than halides to which it gave over 6 eV, HSE06 missed the measured gap, mostly an edge of absorption, by 0.65 eV on average, and was usually too narrow."}}, "run_times": {"this_property": ["HSE06 single point (12 atoms, 32 k-points): 10 s on 16 vCPUs (AMD EPYC).", "r²SCAN+SOC single point with band energies (12 atoms, 81 k-points, with a search for the band edges over many further k-points): 12 s on 16 vCPUs (AMD EPYC).", "Together these used 5.9 vCPU-minutes.", "Of these, the runs added for a study of the band edges with spin–orbit coupling (methods run: r²SCAN+SOC) used 3.2 vCPU-minutes.", "A calculation may also rest on runs that weren't added for it."]}}